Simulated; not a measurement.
{"formula": "C16H16HgN2O8S2", "space_group": "P-1", "property": "electric field gradients and quadrupole couplings", "method": {"name": "r²SCAN+rVV10", "program": "dft", "known_error": "These runs use's own PAW data, which differ from the ground state's."}, "notes": ["The gradients are for atoms at rest. Vzz is the tensor's principal value of largest size. A coupling is the size of eQVzz/h, for the isotope's tabulated quadrupole moment Q (Stone, IAEA, INDC(NDS)-0833, 2021). A site's number counts its element's sites in the structure's order.", "Spin–orbit coupling is left out, which can move the gradients at and beside Hg. In our tests it moved some heavy elements' by next to nothing, and Bi's in Bi₂Se₃ by over half.", "We haven't compared a gradient at Hg with measurement, so the known error doesn't cover it.", "Our tests had no ²H, and no ¹⁴N in a molecule. Where water or a CH₃, NH₃ or NH₄ group turns, a measured coupling is an average, and can be far smaller.", "The remaining notes are on the crystal's structure and ground state.", "In a crystal of molecules, the gap in r²SCAN+rVV10 was typically 35 to 45% narrower than by G₀W₀ in our tests."], "caution": "Some of these results are doubtful; see the notes after them.", "values": {"sites": {"N": {"Vzz_1e21_V_per_m2": -0.3, "asymmetry": 0.44, "isotope": "14N", "quadrupole_coupling_size_MHz": 0.151, "highest_NQR_line_MHz": 0.13}, "H1": {"Vzz_1e21_V_per_m2": 2.68, "asymmetry": 0.03, "isotope": "2H", "quadrupole_coupling_size_MHz": 0.185, "highest_NQR_line_MHz": 0.14}, "H2": {"Vzz_1e21_V_per_m2": 2.7, "asymmetry": 0.06, "isotope": "2H", "quadrupole_coupling_size_MHz": 0.187, "highest_NQR_line_MHz": 0.143}, "H3": {"Vzz_1e21_V_per_m2": 2.67, "asymmetry": 0.03, "isotope": "2H", "quadrupole_coupling_size_MHz": 0.184, "highest_NQR_line_MHz": 0.14}, "H4": {"Vzz_1e21_V_per_m2": 2.61, "asymmetry": 0.08, "isotope": "2H", "quadrupole_coupling_size_MHz": 0.18, "highest_NQR_line_MHz": 0.139}, "H5": {"Vzz_1e21_V_per_m2": 2.61, "asymmetry": 0.08, "isotope": "2H", "quadrupole_coupling_size_MHz": 0.181, "highest_NQR_line_MHz": 0.139}, "H6": {"Vzz_1e21_V_per_m2": 2.69, "asymmetry": 0.06, "isotope": "2H", "quadrupole_coupling_size_MHz": 0.186, "highest_NQR_line_MHz": 0.142}, "H7": {"Vzz_1e21_V_per_m2": 2.25, "asymmetry": 0.05, "isotope": "2H", "quadrupole_coupling_size_MHz": 0.155, "highest_NQR_line_MHz": 0.118}, "H8": {"Vzz_1e21_V_per_m2": 2.59, "asymmetry": 0.05, "isotope": "2H", "quadrupole_coupling_size_MHz": 0.179, "highest_NQR_line_MHz": 0.136}, "Hg": {"Vzz_1e21_V_per_m2": -43.8, "asymmetry": 0.58, "Vzz_axis": "towards a neighbouring S", "isotope": "201Hg", "quadrupole_coupling_size_MHz": 410, "highest_NQR_line_MHz": 216}, "C1": {"Vzz_1e21_V_per_m2": 3.32, "asymmetry": 0.05}, "C2": {"Vzz_1e21_V_per_m2": 3.1, "asymmetry": 0.32}, "C3": {"Vzz_1e21_V_per_m2": -2.92, "asymmetry": 0.21}, "C4": {"Vzz_1e21_V_per_m2": 3.91, "asymmetry": 0.16}, "C5": {"Vzz_1e21_V_per_m2": 3.35, "asymmetry": 0.03}, "C6": {"Vzz_1e21_V_per_m2": 4.04, "asymmetry": 0.11}, "C7": {"Vzz_1e21_V_per_m2": 2.35, "asymmetry": 0.41}, "C8": {"Vzz_1e21_V_per_m2": 5.52, "asymmetry": 0.22}, "O1": {"Vzz_1e21_V_per_m2": 21.1, "asymmetry": 0.75, "isotope": "17O", "quadrupole_coupling_size_MHz": 13.0, "highest_NQR_line_MHz": 3.6}, "O2": {"Vzz_1e21_V_per_m2": 20.6, "asymmetry": 1.0, "isotope": "17O", "quadrupole_coupling_size_MHz": 12.7, "highest_NQR_line_MHz": 3.37}, "O3": {"Vzz_1e21_V_per_m2": 21.1, "asymmetry": 0.72, "isotope": "17O", "quadrupole_coupling_size_MHz": 13.1, "highest_NQR_line_MHz": 3.63}, "O4": {"Vzz_1e21_V_per_m2": -16.9, "asymmetry": 0.31, "isotope": "17O", "quadrupole_coupling_size_MHz": 10.5, "highest_NQR_line_MHz": 3.08}, "S": {"Vzz_1e21_V_per_m2": -14.8, "asymmetry": 0.93, "isotope": "33S", "quadrupole_coupling_size_MHz": 24.8, "highest_NQR_line_MHz": 14.1}}}, "structure": {"cell": {"a": 7.587, "b": 8.183, "c": 7.906, "alpha": 78.08, "beta": 70.83, "gamma": 85.08}, "sites": [["N", "2i", 0.0692, 0.8266, 0.6736], ["H", "2i", 0.0467, 0.4018, 0.8422], ["H", "2i", 0.0638, 0.3186, 0.6435], ["H", "2i", 0.0961, 0.5152, 0.2972], ["H", "2i", 0.2199, 0.4579, 0.0265], ["H", "2i", 0.2983, 0.1864, 0.4573], ["H", "2i", 0.3203, 0.4893, 0.4677], ["H", "2i", 0.394, 0.9561, 0.3412], ["H", "2i", 0.4323, 0.3401, 0.7754], ["Hg", "1a", 0, 0, 0], ["C", "2i", 0.0284, 0.627, 0.2437], ["C", "2i", 0.3216, 0.5386, 0.9198], ["C", "2i", 0.335, 0.7052, 0.9267], ["C", "2i", 0.4033, 0.2665, 0.3533], ["C", "2i", 0.4162, 0.4329, 0.3592], ["C", "2i", 0.4448, 0.471, 0.7766], ["C", "2i", 0.4724, 0.8054, 0.7873], ["C", "2i", 0.4878, 0.9843, 0.7735], ["O", "2i", 0.0511, 0.2298, 0.1758], ["O", "2i", 0.121, 0.7444, 0.5501], ["O", "2i", 0.137, 0.9683, 0.6516], ["O", "2i", 0.3785, 0.0676, 0.8764], ["S", "2i", 0.196, 0.7874, 0.1201]], "relaxed_in": "r²SCAN+rVV10", "starting_structure": "a measured one from the Crystallography Open Database"}, "ground_state": {"method": "r²SCAN+rVV10", "program": "dft", "energy_above_hull_meV_per_atom": 429, "magnetic_order": "none"}, "notes_on_the_results": {"notes": ["Where the asymmetry is near 1, Vzz's sign and axis say little.", "The remaining notes are on the crystal's structure and ground state.", "Its volume ends 6% smaller than in the measured structure from which it began. The calculation leaves out thermal and zero-point expansion."]}, "run_times": {"this_property": ["r²SCAN+rVV10 single point with electric field gradients (45 atoms, 96 k-points): 60 s on 4 vCPUs (Intel Xeon)."]}}